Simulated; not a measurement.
{"material": "amorphous Ta₈₇Te₁₃ oxide", "family": "optical oxide films and glasses", "design": {"base": "Ta", "second": "Te", "second_percent": 13, "third": null, "third_percent": 0, "fourth": null, "fourth_percent": 0}, "nominal_atomic_percent": {"O": 70.89, "Ta": 25.33, "Te": 3.78}, "method": "One cell of this glass, which learned potentials quenched from the melt and DFT then relaxed. One cell's values scatter about the glass's. Springs kept the hot anions from pairing. So fast a quench leaves more disorder than a real glass has, and the composition may really crystallise or unmix. VASP then calculated the cells in r²SCAN+rVV10 at one k-point, without spin. A cell counts as relaxed if no force is over 0.15 eV/Å. A learned potential proposes how the ions follow a strain or a field, and directions in which it slides are pinned. That can leave one cell's modulus a fifth too high. The moduli are Voigt's averages, an upper bound. Neighbours are counted within 1.32 times the cation's usual distance to its three nearest anions, and their means are over the cations. The mean bond length averages each kind of bond's median. The formation energy is from the elements' crystals and molecules, whose runs had their own cutoff and k-meshes, with no correction. The electrons' responses are plain r²SCAN's. The spectrum is of independent electrons on a finer mesh, with the empty bands raised by HSE06's shift. Tauc's line is fitted where α is 30,000 to 200,000 per cm, and no gap is given where it ends well below the cells' lowest transitions. The index is at 633 nm, from ε∞ in a finite field, with that spectrum's dispersion.", "check_against_measurements": {"summary": "Against measurements on dense films and bulk glasses of oxides and oxynitrides, this method's mean error, and its root-mean-square error in a change, were: density 1% low and 5% (45 cases); Young's modulus 18% low and 21% (29 cases); index 1% high and 3% (34 cases); dielectric constant κ 3% low and 37% (76 cases); Tauc gap 13% low and 23% (31 cases, and 1 with no value). Over amorphous materials of all sorts, they were 1% high and 2% for 50 bond lengths, and 1% high and 13% for 53 coordination numbers. No formation energy or thermal conductivity was compared.", "properties": {"density": {"bar": "met", "least_change_taken_as_resolved": "12%"}, "Young's modulus": {"bar": "missed, with an error in a change of 21% (23% among films), against a bar of 11% and 64% for predicting no change", "least_change_taken_as_resolved": "26%"}, "refractive index": {"bar": "missed, with an error in a change of 4.1% among films, against a bar of 3.5% and 19% for predicting no change", "least_change_taken_as_resolved": "7%"}, "dielectric constant κ": {"bar": "missed, with an error in a change of 37% (45% among films), against a bar of 15% and 90% for predicting no change", "least_change_taken_as_resolved": "57%"}, "Tauc gap": {"bar": "missed, with an error in a change of 23%, against a bar of 9% and 39% for predicting no change", "least_change_taken_as_resolved": "26%"}, "mean bond length": {"bar": "missed, with an error in a change of 2.7% among films, against a bar of 2% and 22% for predicting no change", "least_change_taken_as_resolved": "4%"}, "mean coordination number": {"bar": "missed, with an error in a change of 13% (15% among films), against a bar of 10% and 69% for predicting no change", "least_change_taken_as_resolved": "17%"}}}, "atoms_in_the_cell": {"O": 73, "Ta": 26, "Te": 4}, "density_g_per_cm3": 6.869, "youngs_modulus_gpa": 74.06, "mean_coordination": 5.167, "mean_bond_length_angstrom": 1.939, "formation_energy_ev_per_atom": -2.785, "static_dielectric_constant": 16.67, "refractive_index": 2.065, "tauc_gap_ev": 4.327, "bulk_modulus_gpa": 47.444, "shear_modulus_gpa": 29.867, "electronic_dielectric_constant": 4.078, "hse06_gap_between_levels_at_gamma_ev": 4.056, "failures": [], "structure_from_the_learned_potential": {"cubic_cell_side_angstrom": 11.668, "positions_angstrom": {"O": [[3.056, 8.06, 6.885], [3.709, 10.235, 3.018], [2.548, 0.268, 4.716], [0.054, 7.647, 7.972], [7.544, 0.418, 0.207], [6.682, 2.767, 1.094], [2.984, 2.301, 6.142], [1.484, 5.849, 5.895], [10.116, 8.454, 9.89], [9.776, 0.63, 7.444], [1.455, 5.096, 9.462], [6.134, 4.902, 3.214], [1.64, 5.355, 1.334], [1.419, 8.245, 3.017], [5.988, 7.369, 10.223], [7.417, 2.592, 3.716], [6.784, 11.65, 7.672], [6.124, 5.296, 8.747], [7.703, 4.349, 10.713], [9.398, 4.214, 4.635], [1.793, 7.213, 10.878], [3.933, 0.85, 8.117], [2.65, 10.793, 0.012], [3.863, 6.526, 2.574], [9.521, 0.622, 2.21], [9.331, 2.056, 11.484], [4.683, 0.434, 1.414], [8.383, 10.997, 4.488], [0.897, 9.647, 10.071], [5.651, 8.772, 7.873], [4.078, 10.624, 6.241], [3.674, 4.623, 7.074], [2.597, 2.191, 11.182], [3.781, 4.974, 4.479], [9.319, 9.597, 7.523], [6.325, 9.414, 5.26], [6.557, 7.626, 3.398], [3.82, 9.083, 9.675], [7.605, 9.809, 9.47], [4.744, 1.795, 3.644], [0.618, 3.455, 6.337], [3.317, 8.49, 0.904], [11.13, 10.372, 3.689], [5.568, 6.386, 5.969], [2.055, 1.035, 2.052], [0.472, 3.635, 11.179], [5.829, 9.321, 0.089], [5.701, 2.272, 10.308], [9.306, 9.894, 0.497], [11.533, 0.313, 0.449], [0.873, 0.888, 7.066], [5.802, 2.777, 7.563], [11.337, 2.704, 8.817], [0.382, 8.475, 5.301], [1.177, 0.641, 9.814], [7.778, 1.389, 9.361], [9.602, 6.809, 6.418], [5.503, 11.273, 10.215], [1.802, 3.727, 3.814], [10.837, 6.362, 11.388], [6.725, 10.377, 2.311], [7.072, 4.423, 5.909], [4.123, 8.035, 4.493], [10.382, 1.573, 5.034], [8.538, 6.681, 8.809], [9.461, 3.377, 7.044], [10.703, 6.514, 3.929], [9.71, 11.415, 10.023], [10.919, 8.173, 1.627], [2.02, 10.491, 7.716], [9.139, 8.579, 3.741], [8.237, 7.089, 11.604], [4.092, 3.67, 1.895]], "Ta": [[9.79, 8.109, 0.028], [5.273, 6.373, 4.107], [7.379, 9.395, 3.736], [5.981, 11.114, 0.562], [9.829, 7.925, 8.055], [8.526, 11.349, 8.477], [0.829, 5.605, 11.26], [2.867, 4.758, 2.646], [9.932, 0.13, 3.915], [9.666, 0.188, 0.225], [5.849, 9.267, 9.776], [4.725, 8.937, 6.287], [1.72, 0.703, 0.143], [5.917, 3.066, 2.73], [10.977, 2.226, 7.031], [7.532, 2.476, 11.027], [7.351, 6.127, 10.094], [3.481, 0.473, 3.09], [1.312, 7.521, 6.557], [2.492, 8.976, 10.881], [3.195, 8.439, 2.74], [2.738, 0.412, 6.654], [5.536, 4.632, 7.162], [2.329, 3.992, 5.698], [11.11, 8.413, 3.478], [5.696, 1.206, 8.738]], "Te": [[0.464, 10.947, 8.696], [8.204, 2.905, 5.582], [9.04, 6.1, 4.737], [1.435, 3.118, 9.596]]}}, "structure_relaxed_by_dft": {"cubic_cell_side_angstrom": 11.556, "positions_angstrom": {"O": [[3.074, 7.872, 6.876], [3.828, 10.177, 2.833], [2.413, 0.082, 4.697], [0.028, 7.521, 7.962], [7.504, 0.411, 0.207], [6.753, 2.826, 1.079], [2.854, 2.182, 6.062], [1.402, 5.754, 5.843], [9.971, 8.44, 9.747], [9.643, 0.599, 7.336], [1.411, 5.033, 9.192], [5.984, 4.67, 3.221], [1.66, 5.439, 1.244], [1.494, 8.197, 3.105], [5.822, 7.336, 10.278], [7.214, 2.39, 3.711], [6.64, 11.497, 7.611], [5.946, 5.292, 8.723], [7.695, 4.367, 10.564], [9.232, 4.093, 4.557], [1.895, 7.131, 10.523], [3.843, 0.808, 8.081], [2.885, 10.757, 0.0], [3.938, 6.466, 2.465], [9.448, 0.7, 2.184], [9.307, 2.079, 11.334], [4.933, 0.839, 1.673], [8.355, 10.885, 4.457], [0.816, 9.634, 10.157], [5.696, 8.581, 7.859], [4.04, 10.425, 6.25], [3.586, 4.531, 6.975], [2.679, 2.186, 11.011], [3.636, 5.011, 4.406], [9.153, 9.505, 7.384], [6.317, 9.276, 5.239], [6.543, 7.511, 3.308], [3.774, 9.164, 9.464], [7.528, 9.733, 9.47], [4.492, 1.862, 3.875], [0.557, 3.403, 6.273], [3.145, 8.35, 0.85], [11.058, 10.265, 3.611], [5.494, 6.368, 5.923], [2.088, 1.043, 2.012], [0.591, 3.624, 11.026], [5.638, 9.327, 0.17], [5.644, 2.318, 10.238], [9.269, 9.841, 0.534], [11.501, 0.312, 0.45], [0.8, 0.809, 7.082], [5.731, 2.759, 7.477], [11.217, 2.667, 8.762], [0.343, 8.384, 5.319], [1.189, 0.606, 9.693], [7.683, 1.378, 9.249], [9.482, 6.674, 6.318], [5.448, 11.243, 10.17], [1.742, 3.654, 3.705], [10.785, 6.35, 11.183], [6.705, 10.3, 2.286], [6.956, 4.386, 5.839], [4.134, 7.952, 4.436], [10.339, 1.574, 5.003], [8.331, 6.69, 8.689], [9.282, 3.339, 7.004], [10.645, 6.379, 3.851], [9.639, 11.33, 9.905], [10.917, 8.101, 1.594], [1.898, 10.255, 7.662], [9.09, 8.444, 3.747], [8.18, 7.063, 11.51], [4.009, 3.59, 1.814]], "Ta": [[9.741, 8.074, 0.008], [5.279, 6.25, 4.009], [7.351, 9.3, 3.708], [5.905, 11.13, 0.623], [9.684, 7.836, 7.928], [8.395, 11.204, 8.398], [0.884, 5.594, 11.034], [2.823, 4.725, 2.569], [9.885, 0.154, 3.866], [9.643, 0.229, 0.231], [5.746, 9.211, 9.746], [4.734, 8.727, 6.281], [1.812, 0.707, 0.079], [5.746, 2.807, 2.65], [10.801, 2.195, 6.968], [7.498, 2.512, 10.906], [7.211, 6.127, 10.033], [3.412, 0.477, 3.16], [1.295, 7.41, 6.557], [2.483, 8.933, 10.719], [3.248, 8.362, 2.697], [2.668, 0.296, 6.638], [5.437, 4.631, 7.106], [2.256, 3.904, 5.592], [11.067, 8.313, 3.457], [5.612, 1.222, 8.678]], "Te": [[0.366, 10.825, 8.636], [8.037, 2.849, 5.539], [8.969, 5.998, 4.62], [1.454, 3.094, 9.391]]}}, "run_times": ["melt and quench on the learned potential PET-MAD-S 1.6 (with VASP's single points, to correct its pressure), 6 runs (100 to 103 atoms): 7,101 to 8,762 s each on 4 vCPUs (AMD EPYC).", "r²SCAN+rVV10 relaxation in VASP, 6 runs (100 to 103 atoms): 614 to 2,279 s each on 16 vCPUs (AMD EPYC).", "r²SCAN response to a field in VASP, 4 runs (103 atoms): 1,470 to 2,846 s each on 16 vCPUs (AMD EPYC, Intel Xeon).", "r²SCAN response to a field in VASP (again, by damped steps, as the Born charges had missed their sum rule), 2 runs (103 atoms): 2,002 to 4,770 s each on 16 vCPUs (AMD EPYC, Intel Xeon).", "r²SCAN+rVV10 force constants in VASP, 4 runs (103 atoms): 467 to 2,067 s each on 16 vCPUs (AMD EPYC, Intel Xeon).", "r²SCAN+rVV10 elastic constants in VASP, 6 runs (100 to 103 atoms): 840 to 1,415 s each on 16 vCPUs (AMD EPYC, Intel Xeon).", "HSE06 levels in VASP, 4 runs (103 atoms): 321 to 440 s each on 16 vCPUs (AMD EPYC, Intel Xeon).", "r²SCAN optical spectrum in VASP, 4 runs (103 atoms): 964 to 1,613 s each on 16 vCPUs (AMD EPYC)."]}